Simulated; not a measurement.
{"formula": "SrPdAu4", "space_group": "P-6m2", "property": "surface energy and work function", "of": {"face": "(1 0 -1 0)", "terminations": ["SrAu, with Pd at 1.61 Å beneath it as cut", "Au, with 2 Au at 0.82 Å beneath it as cut"]}, "method": {"name": "r²SCAN on a slab", "program": "dft", "known_error": "In our r²SCAN tests, work functions were 0.2 eV too low on average and up to 0.7 (37 faces of 16 crystals), and five elements' mean surface energies within 21% of measurement; compounds' are untested."}, "notes": ["The surface stress is rough: in our test on one face of a metal, it went from 0.8 to 1.9 N/m with the mesh and the thickness.", "The cut breaks 23.5 Sr–Au (3.24 to 3.61 Å), 15.7 Au–Au (2.80 to 2.83 Å), 3.9 Pd–Au (3.24 Å) and 3.9 Sr–Pd (3.24 Å) bonds per nm², for the two new faces together.", "The slab's two sides differ, so its energy and stress are their means, and any pair of numbers is in the order of the terminations.", "The slab is bare and stoichiometric. A learned potential (PET-OMat) chose its cut and starting positions, from which r²SCAN relaxed it, with its middle held. A reconstruction may have been missed, and no other thickness was tried.", "The values leave out spin–orbit coupling."], "values": {"mean_surface_energy_J_per_m2": 0.98, "work_function_eV": [3.32, 4.99], "mean_tensile_surface_stress_averaged_over_directions_N_per_m": 1.5, "outer_atoms_move_out_from_slab_middle_A": [{"Sr": -0.11, "Au": 0.1}, {"Au": -0.21}]}, "structure": {"cell": {"a": 5.607, "c": 4.556}, "sites": [["Sr", "1a", 0, 0, 0], ["Pd", "1c", "1/3", "2/3", 0], ["Au", "1e", "2/3", "1/3", 0], ["Au", "3k", 0.4987, 0.5013, 0.5]], "relaxed_in": "r²SCAN", "starting_structure": "a calculated one, made by putting other elements into a structure from the Materials Project or the Crystallography Open Database and relaxing it with the learned potential PET-OMat", "slab": {"atoms": 18, "thickness_A": 14.6, "surface_cell": {"a": 4.56, "b": 5.61, "gamma": 90.0}}}, "ground_state": {"method": "r²SCAN", "program": "dft", "energy_above_hull_meV_per_atom": 0, "magnetic_order": "none"}, "notes_on_the_results": {"notes": ["Another cut of this face gives 1.02 J/m², as the mean of its two sides."]}, "run_times": {"this_property": ["The learned potential PET-OMat, first guess at the structure, which DFT may not use (6 atoms): 9 s on 4 vCPUs (AMD EPYC).", "The learned potential PET-OMat, screening and relaxations of candidate slabs, 4 runs (at most 112 atoms): from 40 s (1 face) to 3.2 min (12 faces) on 16 vCPUs (AMD EPYC), summing to 5.3 min.", "r²SCAN relaxation in a fixed cell, 5 runs (cell with vacuum, 4 steps): from 31 s (18 atoms, 49 k-points) to 4.7 min (60 atoms, 20 k-points) on 16 vCPUs (Intel Xeon), summing to 9.8 min.", "r²SCAN single point, 7 runs: from 25 s (18 atoms, 100 k-points, cell with vacuum) to 4.4 min (60 atoms, 48 k-points, cell with vacuum) on 16 vCPUs, summing to 12 min.", "r²SCAN single point, 3 runs (6 atoms): from 29 s (1,500 k-points) to 1.8 min (1,680 k-points) on 4 vCPUs (Intel Xeon), summing to 3.5 min.", "Together these used 7.5 vCPU-hours.", "These runs were for 5 cuts of its faces together."]}}